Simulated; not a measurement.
{"formula": "LiIn3F6", "space_group": "Fm-3m", "property": "effective masses", "method": {"name": "r²SCAN without spin–orbit coupling or phonons, as the bare bands' conductivity masses, averaged over each edge's carriers at 300 K", "program": "The DFT code and BoltzTraP2 26.3.1", "known_error": "In our tests against HSE06 with spin–orbit coupling, r²SCAN's mean masses were 8% off for the electrons of 12 semiconductors and 13% off for the holes of nine, which were mostly too light."}, "notes": ["The distance to the next band is the least at one k-point, among the states within 0.1 eV of the edge.", "The remaining notes are on the crystal's structure and ground state.", "The gap of a halide in r²SCAN is typically 25 to 35% too narrow, by our tests."], "structure": {"cell": {"a": 8.375}, "sites": [["Li", "4a", 0, 0, 0], ["In", "4b", 0.5, 0.5, 0.5], ["In", "8c", 0.25, 0.25, 0.25], ["F", "24e", 0.2504, 0, 0]], "relaxed_in": "r²SCAN", "starting_structure": "a calculated one from the Alexandria database"}, "values": {"electron_mass_mₑ": 0.54, "electron_density_of_states_mass_mₑ": 1.3, "effective_density_of_conduction_states_at_300_K_per_cm3": 3.7e+19, "conduction_bottom_at": "X", "distance_to_the_next_conduction_band_eV": 1.29, "hole_mass_mₑ": 1.7, "hole_density_of_states_mass_mₑ": 4.0, "effective_density_of_valence_states_at_300_K_per_cm3": 2e+20, "valence_top_at": "X", "distance_to_the_next_valence_band_eV": 0.1}, "ground_state": {"method": "r²SCAN", "program": "dft", "energy_above_hull_meV_per_atom": 74, "magnetic_order": "none"}, "run_times": {"this_property": ["r²SCAN single point with band energies, 3 runs (10 atoms, 4×4×4 k-mesh): from 5 s (bands at 20 k-points) to 15 s (bands at 149 k-points) on 4 vCPUs (Intel Xeon), summing to 31 s.", "r²SCAN single point with band energies, 3 runs (10 atoms, 4×4×4 k-mesh): from 7 s (bands at 210 k-points) to 12 s (bands at 320 k-points) on 16 vCPUs (Intel Xeon), summing to 30 s.", "BoltzTraP2, band interpolation and Boltzmann transport (10 atoms, 3 bands, 445 irreducible k-points): 11 s on 4 vCPUs (Intel Xeon).", "Together these used 11 vCPU-minutes."]}}